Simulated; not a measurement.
{"formula": "Ca8CuN2", "space_group": "C2/m", "property": "electric field gradients and quadrupole couplings", "method": {"name": "r²SCAN", "program": "dft", "known_error": "In our tests on 74 crystals, 83 quadrupole couplings of various elements lay typically 10% from the measured ones, and within 25% four times in five, though small ones can be far off."}, "notes": ["The gradients are for atoms at rest. Vzz is the tensor's principal value of largest size. A coupling is the size of eQVzz/h, for the isotope's tabulated quadrupole moment Q (Stone, IAEA, INDC(NDS)-0833, 2021). A site's number counts its element's sites in the structure's order."], "caution": "Some of these results are doubtful; see the notes after them.", "values": {"sites": {"Ca1": {"Vzz_1e21_V_per_m2": -5.62, "asymmetry": 0.42, "isotope": "43Ca", "quadrupole_coupling_size_MHz": 5.54, "highest_NQR_line_MHz": 1.17}, "Ca2": {"Vzz_1e21_V_per_m2": -4.36, "asymmetry": 0.43, "isotope": "43Ca", "quadrupole_coupling_size_MHz": 4.3, "highest_NQR_line_MHz": 0.904}, "Ca3": {"Vzz_1e21_V_per_m2": 4.1, "asymmetry": 0.54, "isotope": "43Ca", "quadrupole_coupling_size_MHz": 4.05, "highest_NQR_line_MHz": 0.841}, "Cu": {"Vzz_1e21_V_per_m2": -2.25, "asymmetry": 0.68, "Vzz_axis": "along b", "isotope": "63Cu", "quadrupole_coupling_size_MHz": 12.0, "highest_NQR_line_MHz": 6.42}, "N": {"Vzz_1e21_V_per_m2": -0.95, "asymmetry": 0.32, "isotope": "14N", "quadrupole_coupling_size_MHz": 0.468, "highest_NQR_line_MHz": 0.388}}}, "structure": {"cell": {"a": 13.178, "b": 7.426, "c": 6.564, "beta": 106.1}, "sites": [["Ca", "4i", 0.1362, 0, 0.7264], ["Ca", "4i", 0.3646, 0, 0.2695], ["Ca", "8j", 0.1436, 0.2485, 0.2856], ["Cu", "2a", 0, 0, 0], ["N", "4i", 0.253, 0, 0.5003]], "relaxed_in": "r²SCAN", "starting_structure": "a calculated one from the Alexandria database"}, "ground_state": {"method": "r²SCAN", "program": "dft", "energy_above_hull_meV_per_atom": 100, "magnetic_order": "none"}, "notes_on_the_results": {"notes": ["By Löwdin's projections, Cu's d orbitals hold 9.80 electrons, and dxy + dx²−y² − (dxz + dyz)/2 − dz² is −0.01, with z along the axis of Vzz. These counts move charge from anions to cations, so they compare only between sites with like neighbours, and to about 0.03 electron. A positive imbalance makes Vzz more positive, but uneven p orbitals, which aren't counted, often outweigh it.", "At Ca1, Ca2, Ca3 and N, a coarser mesh of k-points may change the gradient by up to a quarter, or by 0.04 × 10²¹ V/m² where it is small."]}, "run_times": {"this_property": ["r²SCAN single point with electric field gradients, 2 runs (11 atoms): 12 s (320 k-points) and 31 s (640 k-points) on 16 vCPUs (Intel Xeon).", "r²SCAN single point (11 atoms, 320 k-points): 16 s on 16 vCPUs (AMD EPYC).", "Together these used 16 vCPU-minutes."]}}